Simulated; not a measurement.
{"formula": "Pb3Bi2Te6", "space_group": "R-3m", "property": "spin–orbit splittings at the band edges", "method": {"name": "r²SCAN with spin–orbit coupling", "program": "dft", "known_error": "In our tests on 11 semiconductors with no atom heavier than tellurium, r²SCAN's split-off energies were typically 5% under the measured ones (in Carrier and Wei, arXiv:cond-mat/0403409), while its gaps are usually too narrow, and its spin splittings have had only one test against measurement (Sakano et al., arXiv:1205.3005)."}, "notes": ["The bands, and so the gap, were made self-consistent with spin–orbit coupling, with no atom moved.", "The remaining notes are on the crystal's structure and ground state.", "Without spin–orbit coupling, the gap in r²SCAN+rVV10 of a compound of Pb, Bi or Po can be far wider than the real one, as it is in PbTe and Bi₂Te₃.", "With spin–orbit coupling a gap in r²SCAN+rVV10 is usually too narrow, so it needn't be nearer the real one than the gap without."], "caution": "The crystal's structure or ground state is in some doubt; see the notes after the results.", "structure": {"cell": {"a": 4.495, "c": 65.111}, "sites": [["Pb", "3a", 0, 0, 0], ["Pb", "6c", 0, 0, 0.2743], ["Bi", "6c", 0, 0, 0.4525], ["Te", "6c", 0, 0, 0.0884], ["Te", "6c", 0, 0, 0.1888], ["Te", "6c", 0, 0, 0.3628]], "relaxed_in": "r²SCAN+rVV10", "starting_structure": "a calculated one, made by putting other elements into a structure from the Materials Project or the Crystallography Open Database and relaxing it with the learned potential PET-OMat"}, "values": {"r²SCAN_gap_without_the_coupling_eV": 0.87, "r²SCAN_gap_with_the_coupling_eV": 0.0}, "ground_state": {"method": "r²SCAN+rVV10", "program": "dft", "energy_above_hull_meV_per_atom": 4, "magnetic_order": "none"}, "notes_on_the_results": {"notes": ["With the coupling any gap is under 0.05 eV in this functional, so there are no band edges to tell of.", "The remaining notes are on the crystal's structure and ground state.", "Learned potentials relaxed some other structures of this formula and put them higher, and DFT didn't calculate them, so one may still be lower."]}, "run_times": {"this_property": ["r²SCAN single point, 2 runs (11 atoms): 7 s (25 k-points) and 34 s (169 k-points) on 4 vCPUs (Intel Xeon).", "r²SCAN single point with band energies, 3 runs (11 atoms, 25 k-points): from 11 s (bands at 6 k-points) to 45 s (bands at 39 k-points) on 4 vCPUs (Intel Xeon), summing to 81 s.", "r²SCAN+SOC single point with band energies (11 atoms, 25 k-points, with a search for the band edges over many further k-points): 15 s on 16 vCPUs (AMD EPYC).", "Together these used 12 vCPU-minutes."]}}